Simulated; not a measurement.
{"formula": "ZnAs2O4", "space_group": "P2_1/c", "property": "point defect", "of": {"defect": "Zn vacancy"}, "method": {"name": "HSE06 supercell at one k-point, with the atoms held where r²SCAN+rVV10 left them after a search in PBEsol, and corrected for its size", "program": "VASP 6.6.1, with our DFT code for the band gap and the permittivities, and pydefect 0.10.1 for the correction", "known_error": "This sort of defect wasn't checked systematically, but donors' levels deeper than 0.1 eV were 0.3 eV from measured ones on average, and anion vacancies' 0.5 eV; it binds localised holes less deeply than our study in r²SCAN, by up to 2 eV in the widest gaps."}, "notes": ["Charges from +4 to −2 were calculated, in a supercell of 112 atoms whose images lie 10.0 Å apart. There, at one mean-value k-point, away from Γ, VASP relaxed 47 defect structures with PBEsol, and then, with r²SCAN+rVV10, the best at each charge that the defect held. A relaxation stops, often at its first step in the second functional, once it is predicted to gain under 4 meV more in the first or 8 meV in the second, and that gain is counted. One that runs out of steps may have up to 50 meV left. The size correction (after Kumagai and Oba) uses a static permittivity of 6.7 to 9.8 by axis.", "At a charge of 0 or above, the vacancy's holes can bond the anions around it in many ways. So further starting structures brought those anions together, or moved one towards the empty site. The most promising new structures, if any, were also relaxed in r²SCAN+rVV10, and count where it finds them clearly lower. A still lower one isn't ruled out.", "Each charge's spin was chosen at a k-point that splits degenerate levels, and in PBEsol unless another came close there, so a higher one may be the true one. Only the nearest neighbours are listed, so longer bonds may be left out.", "The remaining notes are on the crystal's structure and ground state.", "The gap in r²SCAN+rVV10 is typically 20 to 30% too narrow, by our tests."], "caution": "Some of these results are doubtful; see the notes after them.", "values": {"host_band_gap_eV": 4.84, "stable_charges": null, "transition_levels": [{"charges": "+2/-1", "above_valence_band_eV": null, "below_conduction_band_eV": null}, {"charges": "-1/-2", "above_valence_band_eV": 1.69, "below_conduction_band_eV": 3.15}]}, "structure": {"cell": {"a": 4.531, "b": 4.989, "c": 17.469, "beta": 91.07}, "sites": [["Zn", "4e", 0.2452, 0.0122, 0.2487], ["As", "4e", 0.0094, 0.7267, 0.0906], ["As", "4e", 0.4926, 0.7175, 0.9068], ["O", "4e", 0.0093, 0.2346, 0.8091], ["O", "4e", 0.1097, 0.6204, 0.9117], ["O", "4e", 0.3915, 0.6295, 0.0836], ["O", "4e", 0.496, 0.2372, 0.6936]], "relaxed_in": "r²SCAN+rVV10", "starting_structure": "a measured one from the Crystallography Open Database"}, "ground_state": {"method": "r²SCAN+rVV10", "program": "our DFT code", "energy_above_hull_meV_per_atom": 0, "magnetic_order": "none"}, "notes_on_the_results": {"notes": ["VASP then ran HSE06 on four of the defect's structures and on the perfect cell, with the atoms held. Those are the states that were stable in r²SCAN or might become so, and the hybrid hasn't tested any other charge. The valence-band top is the perfect cell's highest level, moved by r²SCAN's step from its k-point to the true top, and the gap of 4.8 eV is HSE06's by our DFT code.", "As the Fermi level rises through the gap, the defect's charge seems to go from +2 to −1, then −2. (+2/−1) isn't settled: at a charge of +1, a further electron may well be held like the one before it, but this method can't show by how much. The charge of +2 may not be stable at all, since the state at a charge of 0 may lie lower. The charge of −1 may not be stable at all, since the state at a charge of +1 may lie lower. (−1/−2) lies 1.69 eV above the valence-band top and 3.15 eV below the conduction-band bottom.", "Counting from the valence-band top, the study from r²SCAN+rVV10's energies, in the same gap, has (+2/−1) unsettled at 0.57 eV; (−1/−2) at 2.12 eV. That study's energy at a charge of −1 isn't plain r²SCAN's, whose self-interaction tends to spread a carrier. The trapped hole's energy is taken from its orbital, as calculated in the same structure without that carrier. Not all of that study's levels are settled.", "At a charge of −2, its 4 nearest O (at first 1.96 Å away) move about 0.2 Å outwards. At a charge of −1, with one unpaired electron and 64% of the atoms' spin on one O and one As, its 4 nearest O (at first 1.96 Å away) move by 0.1 to 0.4 Å outwards. At a charge of +2, with two unpaired electrons and 99% of the atoms' spin on two O, one O atom nearby moves 1.5 Å towards the site, and then has 1 O at 1.22 Å.", "At a charge of +2, HSE06 leaves a force of 1.3 eV/Å, net of any in the perfect cell, on an atom, so that state might gain up to some tenths of an eV by relaxing. With self-interaction taken out, the study in r²SCAN traps a hole 2.12 eV from the valence-band top, at a charge of −1. Methods can differ by half an eV or more on such a carrier, even on one structure.", "These further numbers aren't settled. By HSE06's own states, at +2, −1 and −2, (+2/−1) lies 0.89 eV above the valence-band top.", "The study in r²SCAN has these doubts, which the hybrid hasn't tested. With the Fermi level at the valence-band top, As on Zn's site and a distant vacancy of As together cost 3.4 eV less, so there this vacancy may turn into such a pair.", "HSE06 often makes so wide a gap too narrow, by a few tenths of an eV or, in the widest, by over 2 eV, so levels may lie further from one edge or both than is given, and one just inside the true gap may be missed.", "The remaining notes are on the crystal's structure and ground state.", "An estimate puts this formula's other structure higher. It rests on a stored DFT result in our DFT code's r²SCAN+D4, shifted by a fit to the scale of our DFT code's r²SCAN+rVV10. Only the shift depends on a structure that a learned potential relaxed."]}, "run_times": {"this_property": ["Our DFT code, r²SCAN single point, 2 runs (28 atoms): 12 s (24 k-points) and 58 s (96 k-points) on 4 vCPUs (Intel Xeon).", "Our DFT code, r²SCAN single point with band energies, 4 runs (28 atoms): from 17 s (50 k-points, bands at 4 k-points) to 98 s (24 k-points, bands at 32 k-points) on 4 vCPUs, summing to 4.3 min.", "Our DFT code, HSE06 single point with band energies (28 atoms, 18 k-points, bands at 2 k-points): 3.2 min on 16 vCPUs (Intel Xeon Platinum 8124M).", "Our DFT code, r²SCAN DFPT Γ-point phonons, permittivity and Born charges with their ground state (28 atoms, 24 k-points, further k-points of its own for the field's response): 3.6 min on 4 vCPUs (AMD EPYC).", "pydefect, finite-size charge corrections, 57 runs: 2 to 8 s each on 4 vCPUs (AMD EPYC), summing to 3.3 min.", "Its runs, timed or not, include those on the perfect crystal, and the semilocal search for the defect's structures."]}}